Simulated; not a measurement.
{"title": "First ligand exchange, on hydroxylated rutile SnO₂(110), with 4.7 terminal OH and 4.7 bridging OH per nm²: InEt₃ binds at O–H and loses Et as C₂H₆", "sort": "first ligand exchange", "process": "Steps of this sort occur in a precursor's half-cycle of atomic layer deposition. These molecules and this surface are one of many combinations that were calculated for comparison, and need not be a working process.", "equation": "O–H* + InEt₃ → O–InEt₂* + C₂H₆", "notation": "A star marks what is bound to the surface. Et is ethyl.", "surface": "hydroxylated rutile SnO₂(110), with 4.7 terminal OH and 4.7 bridging OH per nm²", "molecules": ["InEt₃, triethylindium", "C₂H₆, ethane"], "series": [{"series": "on several surfaces: InEt₃ binds at X–H and loses Et as C₂H₆", "what_changes": "the surface", "here": "hydroxylated rutile SnO₂(110), with 4.7 terminal OH and 4.7 bridging OH per nm²"}, {"series": "on hydroxylated rutile SnO₂(110), with 4.7 terminal OH and 4.7 bridging OH per nm²: MEt₃ binds at O–H and loses Et as C₂H₆", "what_changes": "the central atom M", "here": "In"}, {"series": "on hydroxylated rutile SnO₂(110), with 4.7 terminal OH and 4.7 bridging OH per nm²: InL₃ binds at O–H and loses L as HL", "what_changes": "the ligand L", "here": "Et"}], "method": {"slab": "The slab was cut from the bulk crystal, with 4 trilayers, of which the lowest 2 are held. Water was split on it, at places that were sought with the learned potential PET-MAD and ranked in r²SCAN+rVV10. Its back has the same ending, which is held too. The cell has r²SCAN+rVV10's own lattice constants. Binding on this face changes with the number of layers. On the bare slab, split water is bound about 0.1 eV (6%) more weakly than with five or six. For this record DFT relaxed all but the 90 held atoms of the slab's 180 (Sn₄₈H₂₄O₁₀₈), in a periodic cell of 11.71 by 11.71 Å at 70° (1.29 nm²) that is 32.5 Å high.", "dft": "Plane-wave PAW DFT in our DFT code, with a cutoff of 540 eV (around which the plane waves fade out), the Γ point alone, Gaussian smearing of 0.01 eV and a dipole correction. Each gas is one molecule in a box, at the same cutoff. Structures were converged on r²SCAN+rVV10's own forces, to 0.03 eV/Å unless a doubt says otherwise, by our optimiser, in which a learned potential only chooses the next point. Each energy is then a single point with a search for lower electronic states, magnetic ones included. The values in HSE06-D3(BJ), rev-vdW-DF2 and RPBE are such single points on r²SCAN+rVV10's structures, and not those methods' own minima or saddles. RPBE has no dispersion term, so can put a state that dispersion binds, as it does a large adsorbed molecule, far too high.", "search": "Paths were searched with the potential PET-MAD (PET-MAD-S 1.6, learned from r²SCAN without spin), with D3(BJ) added. From 28 choices of reacting atoms it relaxed 219 poses with the bonds half made, tried to climb from 32 of them to saddles, and drove the bonds from 20 other starts, and found 39 paths, repeats included. The choices were of these sorts: at an OH bonded to one Sn, with that group's own hydrogen; at an OH bonded to two Sn, with that group's own hydrogen; at an OH bonded to two Sn, with the proton of a neighbour, an OH bonded to one Sn; at an OH bonded to one Sn, with the proton of a neighbour, an OH bonded to one Sn; at an OH bonded to one Sn, with the proton of a neighbour, an OH bonded to two Sn; at an OH bonded to two Sn, with the proton of a neighbour, an OH bonded to two Sn; at an OH bonded to two Sn, with that group's own hydrogen, from a start that also touches an OH bonded to one Sn; at an OH bonded to one Sn, with that group's own hydrogen, from a start that also touches an OH bonded to two Sn; and 3 more. A second learned potential made 192 further searches for saddles and relaxed 200 poses of the adsorbed gas. 10 of the lowest paths were then tried in DFT. The record gives one that runs downhill from the gas if there is one, and otherwise the lowest, preferring those without side reactions. Each saddle has a negative curvature in DFT, and was followed down on both sides. A lower path, or another reaction altogether, may exist. Any barrier between the gas and the path's start wasn't searched for in DFT.", "zero_point_terms": "They are harmonic, from the vibrations of 14 atoms at and around the reacting bonds, with all the others held. Each is for r²SCAN+rVV10's own states, and needn't suit a method whose value is between others. None is given for a value whose free molecule isn't wholly among those atoms.", "warnings": "The optimiser's points go through the program's interface for dynamics, which can warn of a trajectory's energy whenever the search jumps to an unrelated structure. A real change of electronic state at a given structure shows against its single point, and is then listed as a doubt."}, "known_errors": ["This sort of step missed our check against measurements. Against 4 measured apparent activation energies, of silanes with silica's OH and of water with Al–CH₃, with zero-point terms added, r²SCAN+rVV10 was off by 0.27 eV on average (31% of their mean size), and too low in 2. On the same structures the error was 0.26 eV (30%) in HSE06-D3(BJ), 0.28 eV (33%) in rev-vdW-DF2, 0.48 eV (56%) in RPBE. Of 5 differences over 0.3 eV between those cases, r²SCAN+rVV10 had the right sign in 3, and was off by 0.45 eV (55%) on average. One reference was measured in supercritical CO₂, and one is our slope through two measured rates. No barrier of a metal precursor, or on a nitride, was checked. As a rough test of energies, one molecule's ligand exchanges in r²SCAN+rVV10 released this share of a whole cycle's measured heat, which includes the film's condensation: 72% for Al₂O₃.", "In 97 random steps of this kind, searched with one potential, a second search with twice the tries found a path more than 0.1 eV lower, or one with no barrier, in 16, where barriers averaged 0.9 eV. Three slower ones hadn't ended, and neither search can find a mechanism that wasn't among its routes.", "On our structures, mostly of non-metals, VASP's single points repeated 133 of r²SCAN+rVV10's barriers to 0.008 eV on average (1% of their mean size), and 159 reaction energies to 0.012 eV (1%). A finer k-mesh moved such values by under 0.01 eV on average (under 1%), and by 0.17 eV at most.", "Energies are electronic ones, extrapolated to no smearing, with no zero-point, thermal or entropy terms and no spin–orbit coupling. They hold for this slab and coverage, and the slab's size wasn't varied for this case."], "doubts": ["Some of these results are doubtful; see the notes after them."], "reacting_bonds": {"site_and_mechanism": "at an OH bonded to two Sn, with the proton of a neighbour, an OH bonded to one Sn", "bonds_to_form": ["H175–C190", "In181–O161"], "bonds_to_break": ["O174–H175", "In181–C190"]}, "outcome": "One saddle was found on the path.", "values": [{"quantity": "barrier", "definition": "The energy of the saddle less that of the adsorbed complex. The path itself starts 0.11 eV above the latter, and no barrier between those two was calculated.", "eV": {"HSE06-D3(BJ)": 0.3, "rev-vdW-DF2": 0.41, "RPBE": 0.58}, "zero_point_term_to_add_eV": {"r²SCAN+rVV10": -0.11}}, {"quantity": "saddle's energy from the gas", "definition": "The energy of the saddle less that of the reactants apart. It's negative where the saddle lies below the gas's level.", "eV": {"r²SCAN+rVV10": -0.81, "HSE06-D3(BJ)": -0.82, "rev-vdW-DF2": -0.52, "RPBE": 0.92}, "agreement": "The slab's 3 methods with dispersion agree on the sign, and span 0.30 eV, or 37% of r²SCAN+rVV10's value. RPBE, without dispersion, has the opposite sign to r²SCAN+rVV10."}, {"quantity": "reverse barrier", "definition": "The energy of the saddle less that of the path's end.", "eV": {"r²SCAN+rVV10": 1.69, "HSE06-D3(BJ)": 1.67, "rev-vdW-DF2": 1.6, "RPBE": 1.8}, "agreement": "The slab's 3 methods with dispersion span 0.09 eV, or 5% of r²SCAN+rVV10's value.", "zero_point_term_to_add_eV": {"r²SCAN+rVV10": -0.14}}, {"quantity": "largest rise", "definition": "Each method's own largest rise from one state to a later one, between the reactants and the products, among the states that it calculated. In r²SCAN+rVV10 it's from the adsorbed complex to the saddle.", "eV": {"HSE06-D3(BJ)": 0.3, "rev-vdW-DF2": 0.41, "RPBE": 0.92}, "zero_point_term_to_add_eV": {"r²SCAN+rVV10": -0.11}}, {"quantity": "adsorption energy", "definition": "The energy of the adsorbed complex less that of the reactants apart. It's negative where the gas binds, before it reacts. Only places near the reacting sites were searched.", "eV": {"HSE06-D3(BJ)": -1.11, "rev-vdW-DF2": -0.94, "RPBE": 0.34}}, {"quantity": "reaction energy", "definition": "The energy of the products apart less that of the reactants apart. It's negative where the step releases energy. The surface after was relaxed from this path's end, and may not be in its lowest form.", "eV": {"r²SCAN+rVV10": -2.22, "HSE06-D3(BJ)": -2.19, "rev-vdW-DF2": -1.9, "RPBE": -1.08}, "agreement": "The slab's 3 methods with dispersion agree on the sign, and span 0.32 eV, or 14% of r²SCAN+rVV10's value. RPBE, without dispersion, has the same sign as r²SCAN+rVV10."}, {"quantity": "reaction energy to the lowest product found", "definition": "The same equation's energy, to the lowest product of a separate search over sites and conformers, which a learned potential proposed and DFT relaxed. No path to that product was calculated. This case's series take this value. Its route or site, before it relaxed: at an OH bonded to two Sn, with that group's own hydrogen. In it O161 is bonded to Sn147, Sn150 and In181; In181 is bonded to O161, C197, C190 and O174.", "eV": {"r²SCAN+rVV10": -2.38, "HSE06-D3(BJ)": -2.36, "rev-vdW-DF2": -2.07, "RPBE": -1.33}, "agreement": "The slab's 3 methods with dispersion agree on the sign, and span 0.31 eV, or 13% of r²SCAN+rVV10's value. RPBE, without dispersion, has the same sign as r²SCAN+rVV10."}, {"quantity": "reaction energy before anything leaves", "definition": "The energy of the path's end less that of the reactants apart.", "eV": {"r²SCAN+rVV10": -2.5, "HSE06-D3(BJ)": -2.48, "rev-vdW-DF2": -2.13, "RPBE": -0.88}, "agreement": "The slab's 3 methods with dispersion agree on the sign, and span 0.37 eV, or 15% of r²SCAN+rVV10's value. RPBE, without dispersion, has the same sign as r²SCAN+rVV10."}, {"quantity": "desorption energy of what leaves", "definition": "The energy of the products apart less that of the path's end. It includes the surface's relaxation afterwards, and no barrier to it was searched for.", "eV": {"r²SCAN+rVV10": 0.28, "rev-vdW-DF2": 0.22, "RPBE": -0.2}}], "rate_constants": {"about": "log₁₀ of rates in s⁻¹ over one saddle at one site, by harmonic transition-state theory. Each takes its method's energies, and r²SCAN+rVV10's quantum vibrations of the atoms that the zero-point terms cover, with those under 50 cm⁻¹ raised to that. The spread is that of the methods with dispersion. It isn't the whole error, since tunnelling, other paths, anharmonic motion and the other atoms' entropy are left out. None is given where a barrier is too low for the theory, or from a molecule that the method binds by under 3kT. They haven't been checked against measurements, and aren't rates of growth or etching.", "tables": [{"of": "From the adsorbed complex over the saddle. The molecule can desorb instead, so this doesn't rank gases by how readily they react.", "rates": [{"celsius": 100, "log10_per_second": {"r²SCAN+rVV10": 10.2, "HSE06-D3(BJ)": 10.0, "rev-vdW-DF2": 8.4, "RPBE": null}, "spread_in_decades": 1.8}, {"celsius": 200, "log10_per_second": {"r²SCAN+rVV10": 10.7, "HSE06-D3(BJ)": 10.6, "rev-vdW-DF2": 9.3, "RPBE": null}, "spread_in_decades": 1.4}, {"celsius": 300, "log10_per_second": {"r²SCAN+rVV10": 11.1, "HSE06-D3(BJ)": 11.0, "rev-vdW-DF2": 9.9, "RPBE": null}, "spread_in_decades": 1.2}, {"celsius": 400, "log10_per_second": {"r²SCAN+rVV10": 11.3, "HSE06-D3(BJ)": 11.2, "rev-vdW-DF2": 10.4, "RPBE": null}, "spread_in_decades": 0.9}]}, {"of": "Backwards from the path's end over the saddle. The molecule can desorb instead, so this doesn't rank gases by how readily they react.", "rates": [{"celsius": 100, "log10_per_second": {"r²SCAN+rVV10": -8.5, "HSE06-D3(BJ)": -8.1, "rev-vdW-DF2": -7.3, "RPBE": null}, "spread_in_decades": 1.2}, {"celsius": 200, "log10_per_second": {"r²SCAN+rVV10": -4.0, "HSE06-D3(BJ)": -3.8, "rev-vdW-DF2": -3.1, "RPBE": null}, "spread_in_decades": 0.9}, {"celsius": 300, "log10_per_second": {"r²SCAN+rVV10": -1.2, "HSE06-D3(BJ)": -0.9, "rev-vdW-DF2": -0.4, "RPBE": null}, "spread_in_decades": 0.8}, {"celsius": 400, "log10_per_second": {"r²SCAN+rVV10": 0.9, "rev-vdW-DF2": 1.5, "RPBE": null}, "spread_in_decades": 0.6}]}]}, "states": {"about": "All of these are r²SCAN+rVV10's, unless a key names another method. An atom's number is its place in the cell, and a bonded neighbour is any atom within about 1.3 times the sum of the covalent radii, which at a saddle can be a mere contact. Energies count from the surface before the step, with any arriving gas far away. An imaginary wavenumber is from DFT's curvature along a direction that the optimiser's model gave, so its size is a lower limit. Stiff vibrations are the harmonic ones above 1300 cm⁻¹, of the atoms around the reacting bonds alone. A slab's gap and edges are those of the whole thin slab at its k-points, surface states and underside included, so they aren't the material's own. Where a molecule has no bound empty level, its LUMO is a state of its box. The dipole is the whole cell's, and is positive where its positive end is on top.", "in_order": [{"state": "the surface before the step", "is": "a minimum", "lengths_Å": {"O174–H175": 0.97}, "stiff_vibrations_per_cm": [3002, 3735], "bonded_neighbours_Å": {"O161": "H167 1.00, Sn150 2.10, Sn147 2.11", "O174": "H175 0.97, Sn144 2.02", "H175": "O174 0.97"}, "bader_charges_e": {"O161": -1.27, "O174": -1.24, "H175": 0.59}, "gap_eV": {"r²SCAN+rVV10": 2.29, "HSE06-D3(BJ)": 3.39}, "band_edges_from_the_vacuum_eV": {"r²SCAN+rVV10": {"highest_filled": -7.49, "lowest_empty": -5.2}, "HSE06-D3(BJ)": {"highest_filled": -8.39, "lowest_empty": -5.0}}, "dipole_e_Å": -0.01}, {"state": "the arriving gas", "is": "a molecule of InC₆H₁₅", "lengths_Å": {"In181–C190": 2.19}, "stiff_vibrations_per_cm": [1447, 3016, 3047], "bonded_neighbours_Å": {"In181": "C183 2.19, C197 2.19, C190 2.19", "C190": "H194 1.09, H195 1.10, C189 1.53, In181 2.19"}, "bader_charges_e": {"In181": 1.18, "C190": -0.32}, "homo_lumo_gap_eV": {"r²SCAN+rVV10": 4.12, "HSE06-D3(BJ)": 4.77}}, {"state": "the adsorbed complex", "is": "a minimum off the path, the lowest that was found with the gas whole and none of the step's bonds parted, which may lie at another site", "lengths_Å": {"In181–C190": 2.21, "In181–O174": 2.35, "In181–H175": 2.68}, "stiff_vibrations_per_cm": [1442, 2992, 3052, 3362, 3448], "bonded_neighbours_Å": {"O174": "H175 0.98, Sn144 2.05, In181 2.35", "H175": "O174 0.98", "In181": "C197 2.20, C183 2.21, C190 2.21, O174 2.35", "C190": "H194 1.09, H195 1.10, C189 1.52, In181 2.21"}, "bader_charges_e": {"O174": -1.27, "H175": 0.61, "In181": 1.26, "C190": -0.31, "sum over the atoms from the gas": 0.08}, "gap_eV": {"r²SCAN+rVV10": 0.02, "HSE06-D3(BJ)": 0.18}, "dipole_e_Å": 0.0, "other_bonds_since_the_reactants": "O174–In181 formed"}, {"state": "the path's start", "is": "a minimum", "energy_eV": -0.99, "lengths_Å": {"H175–C190": 2.04, "In181–O161": 2.3, "O174–H175": 0.99, "In181–C190": 2.24}, "other_bonds_since_the_reactants": "H167–O174 formed, and O161–H167 parted"}, {"state": "the saddle", "is": "a saddle", "energy_eV": -0.81, "lengths_Å": {"H175–C190": 1.49, "In181–O161": 2.21, "O174–H175": 1.17, "In181–C190": 2.36}, "angles_deg": {"O174–H175–C190": 155, "In181–C190–H175": 74, "C190–In181–O161": 109}, "imaginary_wavenumber_per_cm": 864, "stiff_vibrations_per_cm": [1451, 1576, 2969, 3049, 3485], "bonded_neighbours_Å": {"O161": "Sn150 2.03, Sn147 2.04, In181 2.21", "O174": "H167 0.98, H175 1.17, Sn144 2.08", "H175": "O174 1.17", "In181": "C183 2.18, C197 2.20, C190 2.36, O161 2.21", "C190": "H195 1.09, H194 1.10, C189 1.53, In181 2.36"}, "bader_charges_e": {"O161": -1.3, "O174": -1.23, "H175": 0.51, "In181": 1.35, "C190": -0.44}, "gap_eV": {"r²SCAN+rVV10": 0.73, "HSE06-D3(BJ)": 1.42}, "dipole_e_Å": 0.19, "other_bonds_since_the_reactants": "H167–O174 formed, and O161–H167 parted"}, {"state": "the path's end", "is": "a minimum", "energy_eV": -2.5, "lengths_Å": {"H175–C190": 1.09, "In181–O161": 2.19, "O174–H175": 2.77, "In181–C190": 3.84}, "stiff_vibrations_per_cm": [1398, 1499, 1508, 3024, 3081, 3097, 3593], "bonded_neighbours_Å": {"O161": "Sn147 2.04, Sn150 2.05, In181 2.19", "O174": "H167 0.98, Sn144 2.07, In181 2.23", "H175": "C190 1.09", "In181": "C197 2.17, C183 2.19, O161 2.19, O174 2.23", "C190": "H175 1.09, H195 1.09, H194 1.09, C189 1.52"}, "bader_charges_e": {"O161": -1.3, "O174": -1.24, "H175": -0.01, "In181": 1.43, "C190": 0.04}, "gap_eV": {"r²SCAN+rVV10": 0.76, "HSE06-D3(BJ)": 1.45}, "dipole_e_Å": 0.19, "other_bonds_since_the_reactants": "H167–O174 and O174–In181 formed, and O161–H167 parted"}, {"state": "the surface after the step", "is": "a minimum", "lengths_Å": {"In181–O161": 2.19}, "stiff_vibrations_per_cm": [3586], "bonded_neighbours_Å": {"O161": "Sn147 2.04, Sn150 2.05, In181 2.19", "O174": "H167 0.98, Sn144 2.07, In181 2.23", "In181": "C197 2.17, C183 2.18, O161 2.19, O174 2.23"}, "bader_charges_e": {"O161": -1.3, "O174": -1.25, "In181": 1.43}, "gap_eV": {"r²SCAN+rVV10": 0.78, "HSE06-D3(BJ)": 1.48}, "band_edges_from_the_vacuum_eV": {"r²SCAN+rVV10": {"highest_filled": -5.69, "lowest_empty": -4.91}, "HSE06-D3(BJ)": {"highest_filled": -6.2, "lowest_empty": -4.72}}, "dipole_e_Å": 0.2, "other_bonds_since_the_reactants": "H167–O174 and O174–In181 formed, and O161–H167 parted"}, {"state": "the leaving gas", "is": "a molecule of C₂H₆", "lengths_Å": {"H175–C190": 1.09}, "stiff_vibrations_per_cm": [1406, 1502, 1503, 3034, 3094, 3094], "bonded_neighbours_Å": {"H175": "C190 1.09", "C190": "H194 1.09, H195 1.09, H175 1.09, C189 1.52"}, "bader_charges_e": {"H175": -0.02, "C190": 0.06}, "homo_lumo_gap_eV": {"r²SCAN+rVV10": 8.37, "HSE06-D3(BJ)": 8.77}}]}, "structures": {"about": "Positions in Å of the reacting groups and the atoms that hold them, with the vacuum along +z. The slab is periodic in its plane, so two bonded atoms may be printed a cell apart. The minima and saddles are r²SCAN+rVV10's.", "the path's start": "Sn144 5.92 8.28 18.46; Sn147 2.71 10.15 18.51; Sn150 5.26 11.93 18.48; O161 4.05 10.97 19.80; H167 6.84 9.22 20.76; O174 6.12 8.55 20.59; H175 5.34 8.77 21.14; In181 3.87 10.94 22.09; C182 5.21 13.76 22.52; C183 5.45 12.28 22.80; H184 5.97 14.40 22.97; H185 4.24 14.09 22.90; H186 5.22 13.95 21.45; H187 5.49 12.09 23.88; H188 6.42 11.96 22.41; C189 5.32 8.70 23.77; C190 4.15 8.83 22.79; H191 5.30 9.48 24.53; H192 5.31 7.74 24.29; H193 6.29 8.78 23.27; H194 3.20 8.74 23.34; H195 4.10 7.99 22.10; C196 0.85 10.55 22.94; C197 1.75 11.54 22.20; H198 0.87 9.57 22.46; H199 1.16 10.42 23.97; H200 -0.20 10.87 22.97; H201 1.69 12.54 22.66; H202 1.45 11.62 21.15", "the saddle": "Sn144 5.91 8.30 18.51; Sn147 2.71 10.14 18.49; Sn150 5.27 11.94 18.46; O161 4.05 10.98 19.77; H167 6.75 9.17 20.77; O174 5.97 8.61 20.57; H175 5.14 8.84 21.37; In181 3.99 10.89 21.98; C182 5.32 13.62 22.60; C183 5.58 12.13 22.80; H184 6.10 14.23 23.07; H185 4.37 13.93 23.03; H186 5.31 13.89 21.54; H187 5.62 11.88 23.86; H188 6.54 11.83 22.37; C189 5.57 8.53 23.65; C190 4.41 8.66 22.66; H191 5.80 9.48 24.15; H192 5.35 7.80 24.43; H193 6.48 8.21 23.15; H194 3.48 8.88 23.20; H195 4.17 7.70 22.19; C196 1.03 10.23 22.96; C197 1.83 11.29 22.21; H198 1.11 9.26 22.48; H199 1.37 10.12 23.99; H200 -0.04 10.48 23.01; H201 1.74 12.27 22.70; H202 1.48 11.38 21.18", "the path's end": "Sn144 5.91 8.31 18.54; Sn147 2.70 10.14 18.47; Sn150 5.27 11.93 18.47; O161 4.03 10.97 19.78; H167 6.80 8.97 20.78; O174 5.90 8.65 20.58; H175 6.63 7.76 23.09; In181 4.60 10.07 21.70; C182 4.86 13.02 22.45; C183 5.68 11.73 22.62; H184 5.36 13.88 22.93; H185 3.87 12.93 22.91; H186 4.72 13.26 21.40; H187 5.77 11.48 23.68; H188 6.69 11.85 22.23; C189 8.75 7.75 22.63; C190 7.54 8.28 23.39; H191 8.63 7.88 21.55; H192 9.67 8.26 22.92; H193 8.89 6.68 22.81; H194 7.40 9.35 23.21; H195 7.66 8.15 24.47; C196 3.62 7.77 23.51; C197 3.06 9.01 22.80; H198 4.00 7.05 22.79; H199 4.43 8.03 24.20; H200 2.85 7.28 24.10; H201 2.70 9.74 23.52; H202 2.22 8.75 22.16"}, "notes_on_the_results": {"doubts": ["Off the path, the search met a minimum at -1.34 eV in r²SCAN+rVV10, in which bonds have already changed (In181–C190 parted). So there may be an easier way, and no value counts from it.", "By the path's start, O161–H167 parted too. The equation doesn't show that, and the energies include it."]}, "run_times": ["search for the step's paths with the learned potential PET-MAD and D3(BJ) (202 atoms): 7,626 s on 16 vCPUs (Intel Xeon).", "first guesses at the step's saddles with the learned potential PET-MAD and D3(BJ) (202 atoms): 1,169 s on 16 vCPUs (AMD EPYC).", "searches for saddles and their ends with a learned potential, and not DFT, 3 runs (202 atoms): 54 to 283 s each on one shared H100.", "turning groups about their bonds, with no energies: 4 s on 4 vCPUs (AMD EPYC).", "relaxations with a learned potential, and not DFT, 2 runs (194 to 202 atoms): 42 to 54 s each on one shared H100.", "checks of the proposed structures with the learned potential PET-MAD and D3(BJ), 2 runs (202 atoms): 98 to 549 s each on 8 vCPUs (AMD EPYC, Intel Xeon).", "r²SCAN+rVV10 relaxation in our DFT code, with the learned potential PET-MAD choosing the steps, 11 runs (180 to 202 atoms): 51 to 984 s each on 16 vCPUs (AMD EPYC, Intel Xeon).", "r²SCAN+rVV10 single point in our DFT code, with a search for lower electronic states, 14 runs (180 to 202 atoms): 71 to 1,130 s each on 16 vCPUs (AMD EPYC, Intel Xeon).", "r²SCAN+rVV10 relaxation of a molecule in our DFT code, with the learned potential PET-MAD choosing the steps, 3 runs (8 to 22 atoms): 23 to 60 s each on 8 vCPUs (AMD EPYC, Intel Xeon).", "r²SCAN+rVV10 single point of a molecule in our DFT code, with a search for lower electronic states, 3 runs (8 to 22 atoms): 26 to 57 s each on 8 vCPUs (AMD EPYC, Intel Xeon).", "r²SCAN+rVV10 search for saddles and their ends in our DFT code, with the learned potential PET-MAD choosing the steps (202 atoms): 4,066 s on 16 vCPUs (Intel Xeon).", "search for the lowest product with the learned potential PET-MAD and D3(BJ) (202 atoms): 1,091 s on 16 vCPUs (AMD EPYC).", "rev-vdW-DF2 single point in our DFT code, with a search for lower electronic states, 2 runs (180 to 194 atoms): 87 to 248 s each on 16 vCPUs (AMD EPYC, Intel Xeon).", "RPBE single point in our DFT code, with a search for lower electronic states, 2 runs (180 to 194 atoms): 53 to 76 s each on 16 vCPUs (AMD EPYC).", "HSE06-D3(BJ) single point in our DFT code, with a search for lower electronic states (194 atoms): 24 s on one H100.", "rev-vdW-DF2 single point of a molecule in our DFT code, with a search for lower electronic states, 2 runs (8 to 22 atoms): 22 to 43 s each on 8 vCPUs (AMD EPYC, Intel Xeon).", "RPBE single point of a molecule in our DFT code, with a search for lower electronic states, 2 runs (8 to 22 atoms): 13 to 26 s each on 8 vCPUs (AMD EPYC).", "HSE06-D3(BJ) single point of a molecule in our DFT code, with a search for lower electronic states (22 atoms): 82 s on 16 vCPUs (Intel Xeon).", "HSE06-D3(BJ) single point of a molecule in our DFT code, with a search for lower electronic states (8 atoms): 21 s on 8 vCPUs (AMD EPYC).", "HSE06-D3(BJ) single point in our DFT code, with a search for lower electronic states (180 atoms): 20 s on one H200.", "rev-vdW-DF2 single points on 4 structures in our DFT code, with a search for lower electronic states (202 atoms): 2,064 s on 16 vCPUs (Intel Xeon).", "RPBE single points on 4 structures in our DFT code, with a search for lower electronic states (202 atoms): 440 s on 16 vCPUs (AMD EPYC).", "HSE06-D3(BJ) single points on 4 structures in our DFT code, with a search for lower electronic states (202 atoms): 113 s on one H100.", "r²SCAN+rVV10 force constants by finite differences in our DFT code, 5 runs (180 to 202 atoms): 633 to 1,801 s each on 16 vCPUs (AMD EPYC, Intel Xeon).", "r²SCAN+rVV10 force constants by finite differences in our DFT code, 2 runs (8 to 22 atoms): 262 to 477 s each on 8 vCPUs (AMD EPYC, Intel Xeon)."]}